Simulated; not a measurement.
{"formula": "La3YFe4O12", "space_group": "Pm", "property": "altermagnetism and spin splitting", "method": {"name": "r²SCAN+U (U = 2.5 eV on Fe)", "program": "dft", "known_error": "Its classing of a given order agreed with a second analysis for all 137 antiferromagnets in our tests, and r²SCAN overstated the largest splitting by 40% in the one metal that we set against photoemission (Yang et al., arXiv:2405.12575)."}, "notes": ["A mean splitting is over a k-mesh with points where symmetry allows no splitting, which in our tests made it typically 5% too low, and can hide most of a small one.", "The remaining notes are on the crystal's structure and ground state.", "In our tests on oxides, the gap in r²SCAN with a U missed measured ones by 0.5 eV on average, and was about as often too wide as too narrow.", "r²SCAN+U can choose the wrong magnetic order, or give one to a crystal that really has none."], "values": {"is_altermagnet": true, "largest_spin_moment_within_a_sphere_μB": 3.93, "wave_type": "d", "mean_splitting_in_the_top_1_eV_of_filled_states_eV": 0.012, "mean_splitting_in_the_bottom_1_eV_of_empty_states_eV": 0.005, "largest_splitting_in_those_filled_states_eV": 0.096, "is_clearly_below_other_sorts_of_order": true, "best_other_order_less_best_altermagnet_meV_per_magnetic_atom": 30}, "structure": {"cell": {"a": 5.491, "b": 7.82, "c": 5.6, "beta": 90.28}, "sites": [["La", "1a", 0, 0, 0], ["La", "1a", 0.482, 0, 0.4927], ["La", "1b", 0.5008, 0.5, 0.5758], ["Y", "1b", 0.9776, 0.5, 0.0934], ["Fe", "2c", 0.4905, 0.2543, 0.0345], ["Fe", "2c", 0.9941, 0.2531, 0.539], ["O", "1a", 0.5683, 0, 0.0482], ["O", "1a", 0.9138, 0, 0.5571], ["O", "1b", 0.0713, 0.5, 0.497], ["O", "1b", 0.3842, 0.5, 0.0163], ["O", "2c", 0.2043, 0.2092, 0.2464], ["O", "2c", 0.2879, 0.21, 0.741], ["O", "2c", 0.7092, 0.2965, 0.3187], ["O", "2c", 0.7917, 0.305, 0.8344]], "relaxed_in": "r²SCAN+U (U = 2.5 eV on Fe)", "starting_structure": "a guess, made by putting other elements into another crystal's structure, and relaxing or resizing it with learned potentials"}, "ground_state": {"method": "r²SCAN+U", "program": "dft", "energy_above_hull_meV_per_atom": 12, "magnetic_order": "antiferromagnetic"}, "notes_on_the_results": {"notes": ["In the calculated order, spins are opposed in all of the Fe1–Fe1 pairs at 3.84 Å and in all of the Fe2–Fe2 pairs at 3.86 Å. An element's sites are numbered as they come in the structure. The real crystal's pattern can be another.", "It is an altermagnet, of d-wave type. No translation or inversion takes one spin's atoms to the other's, but a mirror does. So the two spins' bands are split, with a sign that changes across two surfaces through Γ. Of the orders that were searched, the best that isn't an altermagnet lies 30 meV per Fe higher. That compares the best order of each sort on the structure and k-points of the search's rougher runs, and so leaves out what each gains by relaxing. An order that alternates from cell to cell is no altermagnet. For each of the 7 distinct ways to double the cell, the one that is most like this order was also run, with no atom moved from this order's own relaxed structure. The lowest of those, which alternates across the (010) planes, lies 32 meV per Fe higher. The energy that is given for the best other order counts the lowest of the doubled cells too.", "The splittings leave out spin–orbit coupling, and are between each band and the same band of the other spin at its k-point. The largest splitting found in the top 1 eV of the filled states is 0.096 eV, between −1.08 and −0.99 eV from the valence top, at a point near k = (0.42, 0.17, 0.42). Bands are paired in order of energy, which understates a splitting where they cross. Here k is in the reciprocal axes of the conventional cell."]}, "run_times": {"this_property": ["r²SCAN+U single point, 8 runs (spin-polarised): from 33 s (20 atoms, 96 k-points) to 65 s (40 atoms, 48 k-points) on 16 vCPUs (AMD EPYC), summing to 6.7 min."]}}